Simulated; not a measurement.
{"material": "amorphous Ta₀.₇Pr₀.₃O₂.₂ on GaN", "family": "amorphous insulators on GaN and silicon carbide", "design": {"channel": "GaN", "host": "Ta", "guest": "Pr", "share": 0.3, "nitrogen": 0}, "what": "one cell of amorphous Ta₀.₇Pr₀.₃O₂.₂", "formula": "Pr9Ta21O66", "method": "Quenched from the melt with the learned potential PET-MAD, which also gave the vibrations, and relaxed with its cell in r²SCAN (our DFT code). The gap with vibrations is from one snapshot, so its difference from the gap at rest is noisy. A gap is at Γ. It passes over one filled level for every 20 anions, and up to as many empty ones that are spread over fewer than ten atoms. The optical permittivity is from r²SCAN in VASP.", "check_against_measurements": {"summary": "Barriers for holes were compared with 18 photoemission values from three groups, mostly of simple oxides on GaN. A change of insulator within one group's values was 0.63 eV off, against 1.03 eV for predicting no change, but among the metal oxides alone it was hardly better than predicting no change. Barriers for electrons failed the same check (1.6 eV off, no better than no change), and oxynitrides, the interface's own dipole and the other properties are unchecked.", "properties": {"barrier for holes": {"bar": "missed, with an error in a change of 0.63 eV, where 0.5 was allowed and predicting no change gives 1.03", "least_change_taken_as_resolved": "0.65 eV"}}, "failed": {"barrier for electrons": "an error in a change of 1.63 eV, against a bar of 0.50 and 1.60 for predicting no change"}}, "known_limit": "Against 12 measured cases on GaN and SiC, ten of this method's conduction edges were within about 0.8 eV, as often high as low. MgO's was about 3 eV too low, and that of an oxide of Al and Ti 1.5 eV too high. So a change in the barrier for electrons between insulators was no better than predicting none. Where our DFT code holds a lanthanide's 4f shell in the core, it uses pslibrary's PAW files with an added f projector. That projector was set by agreement with VASP, so a repeat in VASP isn't wholly independent.", "caveats": ["The learned potential treated Pr as La. DFT has Pr with its 4f shell in the core, so the edges leave out any 4f levels.", "By our own rule, a cell is partly crystallised if its cations' strongest Bragg peak is over half a perfect crystal's. Glassy ones have 0.15 to 0.4 of it, and some lie between.", "The hybrid's gaps of these glasses can miss those of real films by about 2 eV either way. Silica's is 9.9 eV against a measured 8.9 (Afanas'ev and Stesmans, 2000), and MgO's barriers on GaN are 2.3 eV for holes and 0.1 for electrons, against a measured 1.2 and 2.8 (Supardan and colleagues, 2019)."], "quench_ps": 13.8, "partly_crystallised": false, "density_g_cm3": 6.786, "optical_permittivity_zz": 3.767, "gap_ev": {"r2scan": 4.234, "hse06": 5.317, "dielectric_dependent_pbe0": 6.231, "dielectric_dependent_pbe0_with_vibrations": 5.845}, "cations": {"Pr": {"anions_around": 7.111, "median_bond_angstrom": 2.47}, "Ta": {"anions_around": 5.571, "median_bond_angstrom": 1.941}}, "largest_force_left_ev_angstrom": 0.039, "structure_from_learned_potential": {"lattice_angstrom": [[11.451, 0.0, 0.0], [0.0, 11.451, 0.0], [0.0, 0.0, 11.451]], "sites_fractional": [["O", 0.2088, 0.9062, 0.1341], ["O", 0.0004, 0.4254, 0.4428], ["Pr", 0.2947, 0.7159, 0.7728], ["Pr", 0.1082, 0.2459, 0.5219], ["O", 0.4665, 0.806, 0.3738], ["O", 0.2898, 0.9828, 0.3621], ["O", 0.5579, 0.519, 0.0626], ["O", 0.6929, 0.0633, 0.1274], ["Ta", 0.4081, 0.1289, 0.6114], ["Pr", 0.1541, 0.5932, 0.4421], ["O", 0.3674, 0.6264, 0.1746], ["Ta", 0.9885, 0.5946, 0.1177], ["O", 0.2217, 0.3009, 0.0695], ["Pr", 0.6151, 0.3705, 0.5348], ["O", 0.2304, 0.4713, 0.2961], ["O", 0.1737, 0.864, 0.6749], ["Ta", 0.4525, 0.974, 0.3842], ["O", 0.1889, 0.7917, 0.4405], ["O", 0.3169, 0.6439, 0.9605], ["O", 0.901, 0.603, 0.9757], ["Ta", 0.3485, 0.4563, 0.6411], ["O", 0.0126, 0.2784, 0.2317], ["O", 0.2117, 0.4079, 0.5657], ["Ta", 0.7938, 0.0794, 0.9802], ["Ta", 0.6043, 0.9129, 0.1059], ["O", 0.7097, 0.6676, 0.8363], ["Pr", 0.9857, 0.9575, 0.7144], ["O", 0.7577, 0.9125, 0.9891], ["O", 0.3906, 0.9508, 0.5621], ["O", 0.4282, 0.2908, 0.6413], ["O", 0.2506, 0.123, 0.6272], ["O", 0.0903, 0.9911, 0.8834], ["Pr", 0.6683, 0.3449, 0.0629], ["Ta", 0.5318, 0.653, 0.1508], ["Ta", 0.6102, 0.6402, 0.7043], ["O", 0.6236, 0.9438, 0.4425], ["O", 0.7632, 0.2735, 0.6813], ["Ta", 0.2068, 0.0013, 0.9872], ["O", 0.909, 0.1996, 0.4277], ["O", 0.4546, 0.812, 0.1196], ["Ta", 0.8085, 0.7419, 0.946], ["Ta", 0.887, 0.3613, 0.3146], ["Ta", 0.8243, 0.1606, 0.5713], ["Ta", 0.2843, 0.7516, 0.0804], ["O", 0.9056, 0.8138, 0.8452], ["O", 0.9555, 0.4115, 0.6947], ["O", 0.1193, 0.1096, 0.0866], ["O", 0.3151, 0.6104, 0.5928], ["O", 0.6607, 0.1684, 0.9368], ["O", 0.0919, 0.0169, 0.4942], ["O", 0.8809, 0.4891, 0.2106], ["O", 0.1324, 0.6805, 0.0968], ["O", 0.6072, 0.6443, 0.2934], ["O", 0.326, 0.1052, 0.9339], ["Ta", 0.6305, 0.7805, 0.4093], ["Pr", 0.3478, 0.4426, 0.0171], ["O", 0.054, 0.4523, 0.0703], ["O", 0.5237, 0.5027, 0.6754], ["Ta", 0.8948, 0.5012, 0.5696], ["O", 0.24, 0.2252, 0.3578], ["O", 0.7092, 0.8591, 0.248], ["O", 0.4905, 0.7261, 0.7669], ["O", 0.8944, 0.1682, 0.0655], ["O", 0.7988, 0.7415, 0.4138], ["O", 0.7896, 0.4288, 0.444], ["O", 0.7476, 0.5423, 0.6336], ["O", 0.9332, 0.9423, 0.2964], ["O", 0.6858, 0.186, 0.4824], ["O", 0.9846, 0.6306, 0.5643], ["O", 0.8623, 0.1101, 0.8336], ["O", 0.8782, 0.752, 0.1165], ["O", 0.0336, 0.276, 0.9], ["O", 0.5241, 0.9907, 0.9839], ["O", 0.6458, 0.7456, 0.0575], ["O", 0.4348, 0.3497, 0.1991], ["Ta", 0.8789, 0.7917, 0.2792], ["Ta", 0.489, 0.1346, 0.9076], ["O", 0.4278, 0.4163, 0.4524], ["O", 0.5177, 0.9992, 0.2357], ["O", 0.6133, 0.7233, 0.5613], ["Ta", 0.8993, 0.2887, 0.8004], ["O", 0.8052, 0.3578, 0.9096], ["Ta", 0.2204, 0.9203, 0.5272], ["Ta", 0.337, 0.3571, 0.3265], ["O", 0.4832, 0.2921, 0.9539], ["Pr", 0.7465, 0.0748, 0.3172], ["O", 0.7549, 0.285, 0.2505], ["O", 0.3087, 0.4773, 0.7945], ["O", 0.2857, 0.8558, 0.9395], ["O", 0.4624, 0.1346, 0.4548], ["Pr", 0.1182, 0.0502, 0.2794], ["O", 0.9976, 0.6742, 0.2836], ["O", 0.4992, 0.0945, 0.7498], ["O", 0.8252, 0.0029, 0.5888], ["Ta", 0.0655, 0.2792, 0.0657], ["O", 0.9738, 0.1801, 0.6616]]}, "structure_after_r2scan": {"lattice_angstrom": [[11.52, 0.13, -0.073], [0.13, 11.25, 0.012], [-0.073, 0.012, 11.565]], "sites_fractional": [["O", 0.2118, 0.9048, 0.1342], ["O", 0.001, 0.425, 0.4434], ["Pr", 0.2993, 0.7128, 0.7791], ["Pr", 0.1031, 0.2475, 0.5324], ["O", 0.472, 0.8108, 0.3779], ["O", 0.2899, 0.985, 0.3595], ["O", 0.567, 0.5037, 0.0787], ["O", 0.6801, 0.0765, 0.1189], ["Ta", 0.4089, 0.1316, 0.6109], ["Pr", 0.1491, 0.595, 0.4508], ["O", 0.3769, 0.6189, 0.176], ["Ta", 0.994, 0.6015, 0.1203], ["O", 0.2166, 0.3019, 0.0571], ["Pr", 0.6187, 0.3744, 0.536], ["O", 0.2264, 0.4773, 0.305], ["O", 0.1771, 0.861, 0.6721], ["Ta", 0.4515, 0.9822, 0.3803], ["O", 0.1909, 0.7932, 0.4381], ["O", 0.319, 0.636, 0.9655], ["O", 0.9174, 0.6147, 0.9703], ["Ta", 0.3532, 0.4589, 0.639], ["O", 0.01, 0.2758, 0.2267], ["O", 0.2202, 0.4065, 0.5586], ["Ta", 0.7903, 0.0736, 0.9735], ["Ta", 0.602, 0.9134, 0.11], ["O", 0.7066, 0.6611, 0.8418], ["Pr", 0.9856, 0.9512, 0.7132], ["O", 0.7548, 0.9087, 0.0044], ["O", 0.3916, 0.9545, 0.5576], ["O", 0.4412, 0.2931, 0.6446], ["O", 0.254, 0.1345, 0.6314], ["O", 0.0897, 0.9801, 0.8832], ["Pr", 0.6754, 0.3235, 0.0566], ["Ta", 0.5408, 0.6458, 0.1575], ["Ta", 0.6124, 0.6464, 0.704], ["O", 0.6252, 0.9551, 0.4358], ["O", 0.7612, 0.266, 0.6749], ["Ta", 0.2041, 0.9989, 0.9872], ["O", 0.9119, 0.1969, 0.4249], ["O", 0.4584, 0.8083, 0.1248], ["Ta", 0.8049, 0.7405, 0.9475], ["Ta", 0.891, 0.3643, 0.3137], ["Ta", 0.8247, 0.1538, 0.5636], ["Ta", 0.291, 0.7486, 0.0841], ["O", 0.885, 0.8245, 0.8422], ["O", 0.9562, 0.401, 0.6875], ["O", 0.1106, 0.1072, 0.0838], ["O", 0.3098, 0.6164, 0.5953], ["O", 0.6585, 0.1558, 0.9159], ["O", 0.0966, 0.0227, 0.4941], ["O", 0.8902, 0.4991, 0.2186], ["O", 0.1392, 0.6778, 0.1017], ["O", 0.6151, 0.6473, 0.3003], ["O", 0.3211, 0.1015, 0.932], ["Ta", 0.636, 0.7884, 0.4123], ["Pr", 0.3568, 0.4369, 0.0307], ["O", 0.0446, 0.4518, 0.07], ["O", 0.525, 0.5112, 0.6703], ["Ta", 0.893, 0.5001, 0.5681], ["O", 0.2231, 0.2268, 0.3646], ["O", 0.7097, 0.8671, 0.247], ["O", 0.4916, 0.7346, 0.7626], ["O", 0.8754, 0.1772, 0.0601], ["O", 0.8052, 0.7494, 0.4133], ["O", 0.7901, 0.4307, 0.4421], ["O", 0.7468, 0.5398, 0.6335], ["O", 0.9315, 0.9536, 0.2893], ["O", 0.6875, 0.1867, 0.4739], ["O", 0.9812, 0.6311, 0.5681], ["O", 0.8662, 0.1034, 0.8336], ["O", 0.8726, 0.7458, 0.122], ["O", 0.0266, 0.273, 0.8972], ["O", 0.5215, 0.9819, 0.9804], ["O", 0.6453, 0.7397, 0.0599], ["O", 0.4137, 0.3398, 0.2117], ["Ta", 0.8821, 0.7977, 0.28], ["Ta", 0.4835, 0.1261, 0.9053], ["O", 0.4309, 0.4208, 0.4566], ["O", 0.5123, 0.0041, 0.2313], ["O", 0.6245, 0.7362, 0.5654], ["Ta", 0.8939, 0.2823, 0.7961], ["O", 0.797, 0.3571, 0.8974], ["Ta", 0.2237, 0.9203, 0.5263], ["Ta", 0.3277, 0.356, 0.3418], ["O", 0.4845, 0.2817, 0.9669], ["Pr", 0.7484, 0.0819, 0.3072], ["O", 0.7579, 0.2917, 0.2478], ["O", 0.3161, 0.477, 0.7914], ["O", 0.2897, 0.8517, 0.9436], ["O", 0.4553, 0.1437, 0.4516], ["Pr", 0.117, 0.0582, 0.2806], ["O", 0.007, 0.6847, 0.2861], ["O", 0.4921, 0.0834, 0.7494], ["O", 0.8264, 0.9939, 0.5828], ["Ta", 0.0628, 0.2796, 0.0602], ["O", 0.9705, 0.1672, 0.661]]}, "run_times": ["r²SCAN and HSE06 on the channel's crystal in our DFT code (4 atoms): 11 s on 16 vCPUs (Intel Xeon).", "melt, quench and vibrations of the glass with PET-MAD, 6 runs (96 atoms): 1,158 to 1,336 s each on 4 vCPUs (Intel Xeon).", "r²SCAN relaxation of the glass in our DFT code, 6 runs (96 atoms): 269 to 815 s each on 16 vCPUs (Intel Xeon).", "levels of the glass in our DFT code, once with HSE06 and twice with dielectric-dependent PBE0, 6 runs (96 atoms): 263 to 403 s each on 16 vCPUs (Intel Xeon).", "melt and quench of the insulator on the channel with PET-MAD, 10 runs (273 atoms): 866 to 1,313 s each on 16 vCPUs (AMD EPYC, Intel Xeon).", "r²SCAN relaxation of the stack in our DFT code, 10 runs (363 atoms): 395 to 1,153 s each on 16 vCPUs (Intel Xeon)."]}